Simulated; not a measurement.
{"formula": "KIrS2", "space_group": "R-3m", "property": "band gap", "method": {"name": "HSE06, without phonons or spin–orbit coupling, but for the values that name the coupling", "program": "dft", "known_error": "In our tests on nine compounds of Pd, Pt or Ir without moments, none an oxide, fluoride or chloride, HSE06 missed the measured gap by 0.3 eV on average, either way."}, "notes": ["In our tests on eight semiconductors of Ru or Ir, HSE06's gaps were 0.3 eV wider than measured on average, and r²SCAN's were the nearer in six.", "HSE06's band edges were sought on its k-mesh, at points where the ground state's bands lie at or near their edges, and where its own levels pointed to a narrower gap. So a place that symmetry doesn't fix is usually taken from those bands, and is only rough.", "The change that spin–orbit coupling makes to the gap is from HSE06 made self-consistent with it.", "Coordinates of k are in the reciprocal axes of the conventional cell."], "structure": {"cell": {"a": 3.707, "c": 20.125}, "sites": [["K", "3a", 0, 0, 0], ["Ir", "3b", 0, 0, 0.5], ["S", "6c", 0, 0, 0.2222]], "relaxed_in": "r²SCAN", "starting_structure": "a calculated one, made by putting other elements into a structure from the Materials Project or the Crystallography Open Database and relaxing it with the learned potential PET-OMat"}, "values": {"band_gap_eV": 2.33, "gap_type": "indirect", "valence_top_at": "near k = (0.18, 0, 1.33)", "conduction_bottom_at": "near k = (0.25, 0, 0.78)", "least_direct_gap_eV": 2.5, "least_direct_gap_at": "near k = (0.23, 0, 0.83)", "band_gap_with_spin_orbit_eV": 2.35, "least_direct_gap_with_spin_orbit_eV": 2.5}, "ground_state": {"method": "r²SCAN", "program": "dft", "energy_above_hull_meV_per_atom": 0, "band_gap_eV": 1.51, "band_gap_with_spin_orbit_eV": 1.53, "magnetic_order": "none"}, "notes_on_the_results": {"notes": ["At their nearest, the two edges' k-points lie 0.23 Å⁻¹ apart."]}, "run_times": {"this_property": ["HSE06 single point with band energies, 2 runs (4 atoms): 6 s (108 k-points, bands at 5 k-points) and 8 s (49 k-points, bands at 3 k-points) on 16 vCPUs.", "HSE06+SOC single point with band energies (4 atoms, 49 k-points, bands at 3 k-points): 30 s on 16 vCPUs (Intel Xeon).", "Together these used 12 vCPU-minutes."]}}